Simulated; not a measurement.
{"what": "the Ga 2p and O 1s XPS lines at a defect", "defect": "a vacancy of N", "place": "1.5 Å into the GaN from interface 1, the Ga face, (0001), of GaN under Al₂O₃", "stack": "Al₂O₃ on GaN(0001)", "model": "The clean cell has 285 atoms and is 11.5 × 11.5 Å in the plane. It repeats 13 Å of GaN and 11 Å of amorphous Al₂O₃, with no vacuum. The cell is a periodic stack of 13 Å of GaN(0001), at its own r²SCAN lattice in the plane, and 11 Å of amorphous Al₂O₃, of about 3.2 g/cm³. The channel's two faces have 14 Ga–O, 12 N–Al, 3 N–H and 1 Ga–H bonds. The film has just enough oxygen to close every shell. The learned potentials NEP89 and PET-MAD melted the film and cooled it over about 110 ps, with restraints that kept the faces' chosen bonds, the layers and a small dipole, and hindered its crystallising. It was chosen from several such quenches for a clean gap and a weak field in the channel, in r²SCAN. r²SCAN made and undid 24 defects in it, to let it settle, and relaxed its atoms and its period. A real interface has many local structures, and this is only one model. The disorder of so small a cell leaves a built-in field of about 0.9 V/nm in the film, in HSE06, which shifts its levels with depth. The Al₂O₃ has partly ordered, following the crystal, with its O in five planes, so it is no true glass, though its band edges are taken as the glass's.", "method": "XPS binding energies by ΔSCF in VASP 6.6.1, with plane waves to 420 eV and PAW potentials, in the screened hybrid HSE06, the meta-GGA r²SCAN and the GGA PBEsol, each self-consistent. A binding energy is the total energy with one core electron taken from one atom, less the ground state's, with the atoms held. The valence electrons relax about the hole. The hole is spherical and has no spin, and the other core electrons are frozen, so there are no multiplets, spin–orbit splittings, satellites or widths. The structures were relaxed beforehand in our DFT code's HSE06. The runs have the one k-point (¼, ¼, ¼). The electron leaves the cell, and the hole's periodic images are removed by this study's own solution of Komsa and Pasquarello's model, with the layers' calculated optical permittivities. That leaves a lone hole at its nearest interface, with the thick layer on each side going on for ever, and with any layer of under 8.5 Å between them as it is. No layer has free carriers. The defect has the lowest form that a search found near its site, from starts that were built by rule or proposed by learned potentials. It's named as it was built, and its bonds show what it became. Only a few of the added and near atoms have a hole. Most near ones were picked for a bond to an added atom or for the largest change of their potential in our DFT code, so they aren't typical. Each charge has the spin that a search for lower electronic states found in our DFT code, and keeps it with the hole. Of the charges that stayed at the defect, those given are up to three that HSE06 has lowest as the Fermi level crosses the gap of GaN, with the one at its top, and the neutral one of a bare O vacancy. None under −4 was tried, and those over +4 only for some impurities and added protons. The defect's own images are removed by that model too, with static permittivities, and its cell is lined up with the clean stack at the far atoms. The PAW files are Al_GW, Ga_d, H, N and O. VASP's warning from BRMIX comes once, as a charged cell's run starts from neutral atoms' densities, and is harmless there. Where mixing didn't settle, a run went on by direct minimisation, and any error from FEXCP is that first try's.", "known_errors": "Against measurements, this study's HSE06 values (r²SCAN's at metals) were off on average by 0.32 eV (28.4%) in 55 shifts of atoms at interfaces or defects (with the right sign in 50 of the 51 of 0.3 eV or more), 0.33 eV (12.1%) in 16 shifts between layers (with the right sign in 16 of the 16 of 0.3 eV or more) and 0.42 eV (42% of a typical shift of 1 eV) in 38 lines counted from another element's or from a metal's Fermi level. Our marks are 25% with nine right signs in ten for each of the first two groups, and 0.5 eV for the third. By those, the first misses. Without GeO₂'s values, whose miss led us to change Ge's PAW file, the first group was 0.29 eV (26.6%) off, and the first misses. 49 more measured values have no calculated one. A measured peak's assignment to a bonding is itself often inferred, and some were measured on another shell, as Ga's and Ge's 3d. Of the shifts in the first two groups, Ga's 6 were 0.39 eV (55%) off, too small; O's 12 were 0.50 eV (32.1%) off. As a test of the frozen core, HSE06's shifts between gas molecules were set against all-electron ΔSCF in PySCF: Ga 2p was, on average over 2 shifts, 0.08 eV (5%) too large; O 1s was, on average over 15 shifts, 0.02 eV (1%) off. In r²SCAN, a cell of twice the area moved six shifts in three clean stacks by up to 0.04 eV (4% of a shift of 1 eV), and a 4 × 4 mesh of k-points by up to 0.01. A shift between two layers includes this model's interface dipole. Its error can only be judged from the band offsets, which have the functional's own error too. In our DFT code's HSE06 its barrier for holes from GaN into amorphous Al₂O₃, at its (0001) face, is 0.65 eV (60%) under the median of 5 laboratories' measurements, which span 1.4 eV. In our DFT code's HSE06 its barrier for holes from GaN into amorphous Al₂O₃, at its (000-1) face, is 0.56 eV (28%) under one laboratory's measurement. Over this study's defects the size checks average 0.02, 0.03 and 0.07 eV at charges 0, ±1 and ±2 (about 9, 3 and 6% of the initial-state changes), though far-reaching forms have none. At ±3 and ±4, where few have one, the correction for the defect's images averages 0.4 eV (25%). No higher charge has one, so those are the least sure. ", "notes": ["With the defect in charge +3, a neighbouring O has moved into the vacant site; O151 lies 1.4 Å from its own site in the clean stack; O153 lies 3.3 Å from its own site in the clean stack; O153 has moved onto the site of N124; 16 bonds beyond the defect's own atoms have formed or broken, so the changes include a rearrangement of the stack.", "With the defect in charge +1, a neighbouring O has moved into the vacant site; O153 lies 3.2 Å from its own site in the clean stack; O153 has moved onto the site of N124; 8 bonds beyond the defect's own atoms have formed or broken, so the changes include a rearrangement of the stack."], "conventions": "A shift is positive where the binding energy is higher, and counts from a layer's mean line in the clean stack: Ga 2p from that of the GaN and O 1s from that of the amorphous Al₂O₃. A mean line is that of the layer's regular inner atoms, with their mean initial state and the mean screening of up to three of them. A shift's initial-state part is that of the core's Kohn–Sham level in the ground state, and its final-state part is the rest, which comes from how the hole is screened. Each binding energy is calculated as a difference from the same line in a gas, and put on an absolute scale by the measured O 1s at 539.9 eV in H₂O (as given in Huang, J. Chem. Theory Comput., 20, 7990, 2024). A shift uses no measured value. The valence edge of GaN is its bulk's, at the layer's middle in the clean stack, in each functional's own bands, and a crystal's includes spin–orbit coupling. Its distance from this cell's last filled level is our DFT code's, with r²SCAN's for PBEsol. A measurement from the Fermi level is higher by that level's height over the edge. An IAO charge is an atom's charge in our DFT code's intrinsic atomic orbitals, in HSE06, without the hole. Atoms keep their numbers in the clean stack. A depth counts from the plane that divides two layers, which an interface's own atoms can lie on either side of. Interface 1 is the Ga face, (0001), of GaN under Al₂O₃. Interface 2 is the N face, (000-1), of GaN under Al₂O₃. Added atoms follow the last. A change is an atom's binding energy with the defect, less its own in the clean stack. Places in Å count from the defect's centre, with z across the layers. In the model of the images the defect is three Gaussian charges of either sign, at that centre and 4 Å above and below it, which add up to its own and are fitted to the far atoms' levels.", "mean_lines_of_the_clean_stack": [{"line": "Ga 2p", "layer": "GaN", "inner_atoms": 45, "of_which_a_hole_counts_in_the_mean": 1, "shift_eV": "the zero", "Ga 2p binding energy from the valence edge of GaN, less that of gaseous GaCl₃ from the vacuum, eV": {"HSE06": -11.11, "r²SCAN": -10.53, "PBEsol": -10.21}, "standard_deviation_of_their_initial_state_shifts_in_PBEsol_eV": 0.05, "slope_of_the_layer's_initial_state_shifts_along_z_in_PBEsol_eV_per_nm": -0.08, "part of the line that is screening by the other layers, in the continuum model, eV": 0.04}, {"line": "O 1s", "layer": "amorphous Al₂O₃", "inner_atoms": 40, "of_which_a_hole_counts_in_the_mean": 3, "shift_eV": "the zero", "O 1s binding energy from the valence edge of GaN, eV": {"HSE06": 529.45, "r²SCAN": 530.07, "PBEsol": 530.33}, "standard_deviation_of_their_initial_state_shifts_in_PBEsol_eV": 0.4, "slope_of_the_layer's_initial_state_shifts_along_z_in_PBEsol_eV_per_nm": 0.7, "part of the line that is screening by the other layers, in the continuum model, eV": -0.1}], "the_same_atoms_in_the_clean_stack": [{"atom": "Ga138", "place": "1.1 Å into the GaN from interface 1", "bonds_angstrom": {"O153": 1.845, "N123": 1.919, "N124": 1.926, "N133": 1.939}, "iao_charge": 0.92, "Ga 2p shift, eV": {"HSE06": 0.2, "r²SCAN": 0.19, "PBEsol": 0.17}, "parts_of_PBEsol's_shift_eV": {"initial_state": -0.04, "final_state": 0.21}}, {"atom": "O151", "place": "1.0 Å into the amorphous Al₂O₃ from interface 1", "bonds_angstrom": {"Al230": 1.884, "Ga136": 1.902, "Al275": 1.909}, "bond_angles_degrees": [96, 130, 132], "iao_charge": -0.84, "O 1s shift, eV": {"HSE06": -0.99, "r²SCAN": -1.02, "PBEsol": -0.96}, "parts_of_PBEsol's_shift_eV": {"initial_state": -0.26, "final_state": -0.7}}, {"atom": "O153", "place": "0.8 Å into the amorphous Al₂O₃ from interface 1", "bonds_angstrom": {"Al276": 1.76, "Al196": 1.823, "Ga138": 1.845}, "bond_angles_degrees": [103, 124, 128], "iao_charge": -0.86, "O 1s shift, eV": {"HSE06": -0.13, "r²SCAN": -0.17, "PBEsol": -0.17}, "parts_of_PBEsol's_shift_eV": {"initial_state": 0.21, "final_state": -0.38}}], "with_the_defect": [{"charge": "+3", "net_spin_moment_mu_B": 0, "place": "1.5 Å into the GaN from interface 1", "new_bonds_angstrom": {"Ga109–O153": 1.98, "Ga138–O154": 1.93, "Ga139–O151": 1.96, "Ga139–O153": 2.14, "Ga142–O153": 1.98, "O155–Al213": 2.09, "Al174–O177": 2.08, "Al196–O225": 1.81, "Al211–O246": 2.1, "O212–Al228": 1.91, "O217–Al276": 1.88}, "broken_bonds_angstrom": {"Ga136–O151": 3.15, "O153–Al196": 6.16, "O153–Al276": 4.07, "O154–Al275": 3.47, "O177–Al200": 2.51, "Al196–O234": 2.9, "O197–Al275": 2.99, "Al211–O267": 2.43, "O212–Al230": 2.73, "O225–Al252": 3.34}, "atoms_with_a_hole": [{"atom": "Ga138", "which": "1.8 Å from the defect's centre", "place": "0.9 Å into the GaN from interface 1", "bonds_angstrom": {"N133": 1.92, "O154": 1.926, "N123": 1.954, "O153": 1.973}, "iao_charge": 1.0, "Ga 2p shift, eV": {"HSE06": 2.05, "r²SCAN": 1.95, "PBEsol": 1.84}, "parts_of_PBEsol's_shift_eV": {"initial_state": 1.57, "final_state": 0.27}, "change_eV": {"HSE06": 1.85, "r²SCAN": 1.76, "PBEsol": 1.66}, "parts_of_PBEsol's_change_eV": {"initial_state": 1.61, "final_state": 0.05}}, {"atom": "O151", "which": "3.9 Å from the defect's centre", "place": "1.1 Å into the amorphous Al₂O₃ from interface 1", "bonds_angstrom": {"Al275": 1.755, "Al230": 1.847, "Ga139": 1.964}, "bond_angles_degrees": [109, 119, 131], "iao_charge": -0.85, "O 1s shift, eV": {"HSE06": 0.97, "r²SCAN": 0.9, "PBEsol": 0.83}, "parts_of_PBEsol's_shift_eV": {"initial_state": 1.42, "final_state": -0.59}, "change_eV": {"HSE06": 1.96, "r²SCAN": 1.92, "PBEsol": 1.79}, "parts_of_PBEsol's_change_eV": {"initial_state": 1.68, "final_state": 0.11}}, {"atom": "O153", "which": "0.2 Å from the defect's centre", "place": "1.6 Å into the GaN from interface 1", "bonds_angstrom": {"Ga138": 1.973, "Ga142": 1.982, "Ga109": 1.985, "Ga139": 2.136}, "iao_charge": -0.7, "O 1s shift, eV": {"HSE06": 1.15, "r²SCAN": 1.07, "PBEsol": 1.05}, "parts_of_PBEsol's_shift_eV": {"initial_state": 2.43, "final_state": -1.38}, "change_eV": {"HSE06": 1.28, "r²SCAN": 1.24, "PBEsol": 1.22}, "parts_of_PBEsol's_change_eV": {"initial_state": 2.22, "final_state": -1.0}}], "near_atoms_angstrom": {"O153": [0.0, 0.18, -0.13], "Ga138": [-0.6, -1.55, 0.6], "Ga142": [1.79, 0.68, 0.54], "Ga109": [-0.05, 0.12, -2.12], "Ga139": [-1.48, 1.35, 0.88], "O154": [-1.03, -0.38, 2.07], "N123": [0.77, -2.84, 0.06], "N128": [2.98, -0.65, -0.14], "N93": [-0.54, -1.68, -2.58], "N129": [2.09, 2.43, -0.1], "N133": [-2.33, -2.2, 0.07], "O157": [2.08, 0.57, 2.37], "N125": [-0.96, 3.07, 0.0], "N97": [1.7, 0.62, -2.67], "N134": [-3.14, 0.8, 0.06], "N94": [-1.41, 1.35, -2.62], "Ga141": [2.62, -2.42, 0.51], "O151": [-1.78, 2.32, 2.56]}, "PBEsol's initial-state changes of the near atoms' lines, with no hole, eV": {"O153 1s": 2.22, "Ga138 2p": 1.61, "Ga142 2p": 1.26, "Ga109 2p": 0.94, "Ga139 2p": 1.29, "O154 1s": 1.08, "N123 1s": 1.26, "N128 1s": 0.92, "N93 1s": 0.84, "N129 1s": 0.91, "N133 1s": 1.04, "O157 1s": 1.11, "N125 1s": 1.15, "N97 1s": 0.77, "N134 1s": 1.02, "N94 1s": 0.84, "Ga141 2p": 0.83}}, {"charge": "+1", "net_spin_moment_mu_B": 0, "place": "1.5 Å into the GaN from interface 1", "new_bonds_angstrom": {"Ga109–O153": 2.0, "Ga138–Al276": 2.52, "Ga139–O153": 2.03, "Ga142–O153": 1.97, "O155–Al213": 2.06, "Al178–O217": 2.09, "Al196–O225": 1.77, "O212–Al228": 2.1}, "broken_bonds_angstrom": {"O153–Al196": 5.95, "O153–Al276": 3.43, "Al196–O234": 3.14, "O225–Al252": 2.87}, "atoms_with_a_hole": [{"atom": "Ga138", "which": "2.1 Å from the defect's centre", "place": "0.6 Å into the GaN from interface 1", "bonds_angstrom": {"N123": 1.974, "N133": 1.997, "O153": 2.189, "Al276": 2.521}, "iao_charge": 0.48, "Ga 2p shift, eV": {"HSE06": 0.43, "r²SCAN": 0.4, "PBEsol": 0.38}, "parts_of_PBEsol's_shift_eV": {"initial_state": 0.47, "final_state": -0.09}, "change_eV": {"HSE06": 0.22, "r²SCAN": 0.2, "PBEsol": 0.21}, "parts_of_PBEsol's_change_eV": {"initial_state": 0.51, "final_state": -0.3}}, {"atom": "O151", "which": "4.5 Å from the defect's centre", "place": "0.8 Å into the amorphous Al₂O₃ from interface 1", "bonds_angstrom": {"Al230": 1.847, "Al275": 1.899, "Ga136": 1.92}, "bond_angles_degrees": [94, 123, 142], "iao_charge": -0.84, "O 1s shift, eV": {"HSE06": -0.85, "r²SCAN": -0.89, "PBEsol": -0.83}, "parts_of_PBEsol's_shift_eV": {"initial_state": -0.08, "final_state": -0.75}, "change_eV": {"HSE06": 0.14, "r²SCAN": 0.12, "PBEsol": 0.13}, "parts_of_PBEsol's_change_eV": {"initial_state": 0.17, "final_state": -0.04}}, {"atom": "O153", "which": "0.1 Å from the defect's centre", "place": "1.5 Å into the GaN from interface 1", "bonds_angstrom": {"Ga142": 1.972, "Ga109": 2.001, "Ga139": 2.028, "Ga138": 2.189}, "iao_charge": -0.7, "O 1s shift, eV": {"HSE06": 0.3, "r²SCAN": 0.25, "PBEsol": 0.26}, "parts_of_PBEsol's_shift_eV": {"initial_state": 1.74, "final_state": -1.48}, "change_eV": {"HSE06": 0.43, "r²SCAN": 0.42, "PBEsol": 0.43}, "parts_of_PBEsol's_change_eV": {"initial_state": 1.53, "final_state": -1.1}}], "near_atoms_angstrom": {"O153": [0.0, 0.09, -0.04], "Ga142": [1.82, 0.6, 0.52], "Ga109": [-0.04, 0.04, -2.04], "Ga139": [-1.43, 1.3, 0.75], "Ga138": [-0.51, -1.83, 0.88], "O154": [-1.5, 0.74, 2.57], "N123": [0.83, -2.99, 0.0], "N125": [-0.89, 2.99, -0.06], "N128": [3.04, -0.7, -0.14], "N93": [-0.5, -1.74, -2.58], "N129": [2.14, 2.36, -0.1], "O157": [2.12, 0.52, 2.33], "N134": [-3.11, 0.74, -0.01], "N97": [1.71, 0.56, -2.65], "N133": [-2.28, -2.27, 0.08], "N94": [-1.37, 1.29, -2.63], "Al276": [-0.81, -0.81, 3.16], "O151": [-1.94, 3.32, 2.33]}, "PBEsol's initial-state changes of the near atoms' lines, with no hole, eV": {"O153 1s": 1.53, "Ga142 2p": 0.55, "Ga109 2p": 0.45, "Ga139 2p": 0.46, "Ga138 2p": 0.51, "O154 1s": 0.11, "N123 1s": 0.31, "N125 1s": 0.19, "N128 1s": 0.35, "N93 1s": 0.27, "N129 1s": 0.29, "O157 1s": 0.42, "N134 1s": 0.27, "N97 1s": 0.3, "N133 1s": 0.28, "N94 1s": 0.26, "Al276 2p": -0.12}}], "agreement_of_the_functionals_on_the_changes": {"margin": 0.1, "all methods": {"on_each_atom's_sign": {"agree": 6, "disagree": 0}, "on_each_pair's_order": {"agree": 14, "disagree": 0, "too_close_to_tell": 1}}, "r²SCAN against HSE06": {"on_each_atom's_sign": {"agree": 6, "disagree": 0}, "on_each_pair's_order": {"agree": 14, "disagree": 0, "too_close_to_tell": 1}, "mean_difference": -0.0367, "mean_absolute_difference_as_percent_of_the_mean_size": 3.7, "mean_absolute_difference_in_changes_between_atoms_as_percent_of_their_mean_size": 3.2}, "PBEsol against HSE06": {"on_each_atom's_sign": {"agree": 6, "disagree": 0}, "on_each_pair's_order": {"agree": 14, "disagree": 0, "too_close_to_tell": 1}, "mean_difference": -0.0733, "mean_absolute_difference_as_percent_of_the_mean_size": 7.5, "mean_absolute_difference_in_changes_between_atoms_as_percent_of_their_mean_size": 10.0}}, "median minutes for one hole on 32 CPUs, with each functional starting from the last one's orbitals": {"PBEsol": 5.2, "r²SCAN": 5.3, "HSE06": 42.6}, "run_times": ["single points of the ground state in VASP, in PBEsol, then r²SCAN, then HSE06, 3 runs (284 to 285 atoms): 3,586 to 4,629 s each on 32 vCPUs (AMD EPYC).", "single points with a core hole in VASP, in PBEsol, then r²SCAN, then HSE06, 13 runs (284 to 285 atoms): 2,460 to 4,739 s each on 32 vCPUs (AMD EPYC, Intel Xeon)."]}